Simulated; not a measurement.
{"formula": "PtS", "space_group": "P4_2/mmc", "property": "doping limits", "method": {"name": "r²SCAN supercells of the charged native defects, at one k-point, corrected for their size, and set against HSE06's band edges", "program": "VASP 6.6.1, with our DFT code for the band edges and the permittivity, and pydefect 0.10.1 for the correction", "known_error": "Where two crystals' limits differed by 0.75 eV or more, the one with the lower value had reached the higher measured carrier density in 26 of 26 p-type pairs, mostly against three oxides, and 36 of 47 n-type ones, and in wide gaps the limits can be too hopeful by 0.7 eV or more."}, "notes": ["A limit is the Fermi level at which the first of these native defects costs nothing, and says nothing of whether a dopant dissolves or is shallow."], "caution": "The crystal's structure or ground state is in some doubt; see the notes after the results.", "values": {"host_band_gap_eV": 1.66, "p_type_limit_above_valence_band_eV": -1.06, "n_type_limit_below_conduction_band_eV": -0.29, "growth_for_these_limits": "the best for each doping"}, "structure": {"cell": {"a": 3.495, "c": 6.112}, "sites": [["Pt", "2c", 0, 0.5, 0], ["S", "2e", 0, 0, 0.25]], "relaxed_in": "r²SCAN", "starting_structure": "a measured one from the Crystallography Open Database"}, "ground_state": {"method": "r²SCAN", "program": "our DFT code", "energy_above_hull_meV_per_atom": 0, "magnetic_order": "none"}, "notes_on_the_results": {"notes": ["The limits are from vacancies of Pt and S; interstitial Pt and S; the antisites S on Pt and Pt on S. Net charges are in brackets, with any spin. With its electrons paired, each is taken at its usual charges, or, if it has none, at growing charges of both signs, up to one that is too great for it, and beyond 4 only as far as its ions' full charges lead. Unpaired electrons are tried where one of those states has a level for them. A listed state needn't be the defect's stable one anywhere in the gap, and at a high charge may include carriers that the host traps beside it. The supercell has 48 atoms, and its images lie 9.9 Å apart. There, at one k-point, VASP relaxed 39 defect structures with PBEsol, and then, with r²SCAN, each defect's best at each charge that it held. A relaxation stops, often at its first step in the second functional, once it is predicted to gain under 4 meV more in the first or 8 meV in the second, and that gain is counted. One that runs out of steps may have up to 50 meV left. The size correction (after Kumagai and Oba) uses a static permittivity of 12.3 to 16.5 by axis.", "Aligned by the mean electrostatic potential, HSE06's valence-band top lies 0.54 eV below r²SCAN's, and its conduction-band bottom 0.42 eV above r²SCAN's, whose gap is 0.70 eV with the supercell's settings. These values leave out spin–orbit coupling, which narrows the ground state's gap by 0.09 eV. The chemical potentials are bounded by the crystal's competing phases, calculated in our DFT code with r²SCAN at 0 K. Any lower form of its own formula is ignored.", "p-type limit: −1.06 eV, counted from the valence-band top into the gap, and so inside the band. Only with the Fermi level there would interstitial Pt (3+, spin 1/2) and S on Pt (2+) cost nothing. This is in the growth that favours p-type doping most, with chemical potentials, counted from the elements at 0 K, of −0.67 eV for Pt and −0.42 eV for S.", "In that growth, with the Fermi level at the valence-band top, the formation energies, in the order in which the donors would pin it, are 3.17 eV for interstitial Pt (3+, spin 1/2), 2.11 eV for S on Pt (2+), 1.15 eV for S on Pt (+, spin 1/2), 5.09 eV for interstitial Pt (4+), 3.00 eV for interstitial Pt (2+), 6.03 eV for Pt on S (4+), 5.13 eV for Pt on S (3+, spin 1/2), 4.46 eV for Pt on S (2+) and 3.51 eV for interstitial Pt (+, spin 1/2). Interstitial Pt (3+, spin 1/2) has 2 S at 2.20 Å and 2 Pt at 2.67 Å, and one Pt atom has moved 1.0 Å away from it.", "n-type limit: −0.29 eV, counted from the conduction-band bottom into the gap, and so inside the band. Only with the Fermi level there would the Pt vacancy (2−) cost nothing. By HSE06's edges that is too near the edge to tell whether n-type doping is hindered. This is in the growth that favours n-type doping most, with chemical potentials, counted from the elements at 0 K, of 0.00 eV for Pt and −1.09 eV for S, in equilibrium with elemental Pt.", "In that growth, with the Fermi level at the conduction-band bottom, the formation energies, in the order in which the acceptors would pin it, are 0.57 eV for the Pt vacancy (2−) and 1.31 eV for the Pt vacancy (−, spin 1/2). Around the Pt vacancy (2−), its 4 nearest S (at first 2.32 Å away) move about 0.05 Å inwards.", "The S vacancy (2+), the S vacancy (+), S on Pt (4+), S on Pt (3+) and Pt on S (+) are left out, since each doesn't hold that charge here, and takes electrons from the valence band or from distant atoms. The S vacancy (2−), the S vacancy (−), interstitial S (2−), interstitial S (−), S on Pt (2−), S on Pt (−), Pt on S (2−) and Pt on S (−) are left out, since each doesn't hold that charge here, and gives electrons to the conduction band or to distant atoms. A hole or an electron in a wide orbital that is made of a band's own states is taken to move with that band's edge from r²SCAN to HSE06. The formation energies above include that change, which is 2.16 eV for interstitial Pt (4+), 0.54 eV for interstitial Pt (3+, spin 1/2), 1.08 eV for S on Pt (2+), 1.08 eV for Pt on S (4+) and 0.54 eV for Pt on S (3+, spin 1/2). Far inside a band, a charge state that wasn't calculated can form first, so the true limit may lie less far inside.", "The remaining notes are on the crystal's structure and ground state.", "Learned potentials relaxed some other structures of this formula and put them higher, and DFT didn't calculate them, so one may still be lower.", "At its size, the gap in r²SCAN is typically 20 to 40% too narrow, by our tests, and can be under half the real one."]}, "run_times": {"this_property": ["Our DFT code, r²SCAN single point (4 atoms, 128 k-points): 1 s on 4 vCPUs (AMD EPYC).", "Our DFT code, HSE06 single point with band energies (4 atoms, 216 k-points, bands at 2 k-points): 30 s on 16 vCPUs (AMD EPYC).", "Our DFT code, r²SCAN single point with band energies (4 atoms, 405 k-points, bands at 4 k-points): 3 s on 4 vCPUs (AMD EPYC).", "Our DFT code, r²SCAN DFPT Γ-point phonons, permittivity and Born charges with their ground state (4 atoms, 486 k-points, 800-point k-mesh for the field's response in a reduced basis): 63 s on 16 vCPUs (AMD EPYC).", "pydefect, finite-size charge corrections, 52 runs: 2 to 3 s each on 4 vCPUs, summing to 1.8 min.", "Its runs, timed or not, include those on the perfect crystal, and any on an element, but not those behind its hull of competing phases."]}}